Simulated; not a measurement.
{"formula": "As2Te3", "space_group": "C2/m", "property": "the elastic constants, and the bulk, shear and Young's moduli", "method": {"name": "small strains, starting from the crystal as relaxed in r²SCAN+D3", "program": "our DFT code", "run_in": "r²SCAN+D3", "as_run": ["Our DFT code strained the relaxed crystal, in r²SCAN+D3."], "by_quantity": ["bulk modulus: r²SCAN+D3, Hill's mean"], "in_general": "The cell is strained slightly along each independent direction, its atoms are relaxed, and the elastic constants are read from the stresses, in the ground state's own method and magnetic order. The moduli are Hill's means for a dense polycrystal at 0 K. They say how a perfect crystal gives at first, and nothing of when it yields or breaks. Our DFT code, VASP or ABINIT gives the forces and stresses, and our own scripts fit the constants to them. Outside our DFT code they also relax the atoms, and they correct VASP's stress for its cutoff.", "caveats": ["The moduli of chains, molecules or separate atoms can depend strongly on how dispersion forces are treated. In our tests on seven such crystals, rVV10 multiplied r²SCAN's bulk modulus by 1.0 to 2.1, most in a noble gas and least in those with hydrogen bonds."]}, "notes": ["Our DFT code strained the relaxed crystal, in r²SCAN+D3.", "The moduli of chains, molecules or separate atoms can depend strongly on how dispersion forces are treated. In our tests on seven such crystals, rVV10 multiplied r²SCAN's bulk modulus by 1.0 to 2.1, most in a noble gas and least in those with hydrogen bonds."], "caution": "Some of these results are doubtful; see the notes after them.", "structure": {"cell": {"a": 14.595, "b": 4.018, "c": 9.989, "beta": 94.86}, "sites": [["As", "4i", 0.1179, 0, 0.4381], ["As", "4i", 0.2949, 0, 0.8586], ["Te", "4i", 0.1283, 0, 0.9679], ["Te", "4i", 0.2788, 0, 0.3361], ["Te", "4i", 0.4651, 0, 0.7124]], "relaxed_in": "r²SCAN+D3", "starting_structure": "a measured one from the Crystallography Open Database"}, "values": {"bulk_modulus_in_GPa": 26, "shear_modulus_in_GPa": 18, "Young's_modulus_in_GPa": 45}, "notes_on_the_results": {"notes": ["Elastic constants in GPa (atoms relaxed under strains of about 1%, x along a and y in the plane of a and b): C₁₁ = 39.3, C₁₂ = 7.6, C₁₃ = 7.9, C₂₂ = 92.7, C₂₃ = 25.1, C₃₃ = 42.5, C₄₄ = 35.7, C₅₅ = 15.9, C₆₆ = 10.7, C₁₅ = −5.9, C₂₅ = 8.6, C₃₅ = −2.1, C₄₆ = 5.8.", "A polycrystal, by Hill's mean: bulk modulus 25.7 GPa, shear modulus 18.5 GPa, Young's modulus 44.7 GPa, Poisson's ratio 0.21. The crystal is so anisotropic that the mean is only a rough guide, since Reuss's and Voigt's bounds put the shear modulus between 15.5 and 21.4 GPa."]}, "run_times": {"this_calculation": ["Our DFT code, r²SCAN+D3 relaxation in a fixed cell for the elastic constants, 9 runs (10 atoms, 200 k-points): from 17 s (5 steps) to 80 s (6 steps) on 16 vCPUs, summing to 5.7 min.", "Our DFT code, r²SCAN+D3 single point for the elastic constants (10 atoms, 200 k-points): 16 s on 4 vCPUs (AMD EPYC).", "Together these used 93 vCPU-minutes."]}}